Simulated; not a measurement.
{"formula": "CoNi5Zn6", "space_group": "Cmmm", "property": "orbital make-up of the electronic states", "method": {"name": "r²SCAN, with Löwdin's projections of the states", "program": "our DFT code", "known_error": "In our tests on 61 crystals, our DFT code and VASP agreed within 0.05 eV on a centre and 1 point on a share nine times in ten, but another choice of orbitals often changes a share by 10 to 60% of itself, and typically moves a centre by 0.1 eV, or by 0.3 for an early metal's d and 0.7 for a metal's p."}, "notes": ["Our DFT code projects the states on free atoms' orbitals, made orthogonal by Löwdin's method, and our own script averages over energy, so counts and shares are approximate.", "A shell's centre is the mean energy of the middle 80% of its filled states, over all its element's atoms, and its marks are the means around their 10% and 90% points. Its count includes its share of the bonds, so a formally empty shell has one too.", "In our tests against measurement (in arXiv:1505.05245 and arXiv:2007.11150), r²SCAN put the d states of Zn and Cd 1.6 to 3.2 eV too high.", "Energies are from the Fermi level, and states are counted down to −12 eV, or −17 for Zn 3d. A shell may have gaps between its marks, so its centre is a mean and needn't be a level. Weight in a distant band can pull a mark far out, and the centre too.", "Densities of states are of both spins, and are converged to about 5%, except beside narrow peaks and in dips. Those at the Fermi level are averaged over about 0.1 eV, so beside a steep edge they take in its tail.", "The rest of the states lies in shells that aren't named, such as most elements' outer s, or in no orbital, as between the atoms. Most metals' empty p shells aren't projected on, so their neighbours' counts and shares take in part of that weight.", "The remaining notes are on the crystal's structure and ground state.", "r²SCAN puts the magnetic metals Cr, Fe and Co too low in energy beside many of their compounds, so one that has been made can seem unstable, most of all where that element is among its competing phases.", "r²SCAN can give a metal moments that are too large, or that the real one lacks, and can choose the wrong order."], "values": {"filled_shells": {"Co 3d": {"electrons_per_atom": 8.1, "centre_eV": -1.89, "lower_mark_eV": -3.8, "upper_mark_eV": -0.6}, "Ni 3d": {"electrons_per_atom": 9.1, "centre_eV": -1.77, "lower_mark_eV": -3.4, "upper_mark_eV": -0.9}, "Zn 3d": {"electrons_per_atom": 10.0, "centre_eV": -7.39, "lower_mark_eV": -7.9, "upper_mark_eV": -6.7}}, "states_at_the_fermi_level_per_eV_per_atom": 0.3, "mean_states_per_eV_per_atom_in_ranges_from_the_fermi_level": {"−1.5 to 0 eV": 1.4, "−0.3 to 0 eV": 0.34, "0 to 0.3 eV": 0.35, "0 to 1.5 eV": 0.37}, "shares_at_the_fermi_level_percent": {"Ni 3d": 46, "Co 3d": 15, "Zn 3d": 2, "the rest": 37}, "states_at_the_fermi_level_per_eV_per_atom_of_its_element": {"Co 3d": 0.54, "Ni 3d": 0.33, "Zn 3d": 0.011}}, "structure": {"cell": {"a": 3.894, "b": 11.691, "c": 6.121}, "sites": [["Co", "2a", 0, 0, 0], ["Ni", "2d", 0, 0, 0.5], ["Ni", "4i", 0, 0.3326, 0], ["Ni", "4j", 0, 0.3332, 0.5], ["Zn", "4l", 0, 0.5, 0.2501], ["Zn", "8n", 0, 0.1669, 0.2502]], "relaxed_in": "r²SCAN", "starting_structure": "a calculated one from the Alexandria database"}, "ground_state": {"method": "r²SCAN", "program": "our DFT code", "energy_above_hull_meV_per_atom": 26, "magnetic_order": "antiferromagnetic"}, "notes_on_the_results": {"notes": ["Within 1.5 eV of the Fermi level the density of states, per eV and atom and averaged over about 0.1 eV, is highest (3.19) at −1.15 eV. It stays above half of that from −2.33 to −0.93 eV, which reaches beyond those 1.5 eV. Within 1.5 eV of the Fermi level it is lowest (0.30) at the Fermi level."]}, "run_times": {"this_property": ["Our DFT code, r²SCAN single point with density of states (24 atoms, 162 k-points, 1,122-point k-mesh for the density of states, spin-polarised): 2.2 min on 16 vCPUs (AMD EPYC)."]}}